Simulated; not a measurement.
{"formula": "BaBr2", "space_group": "P-62m", "property": "phonon spectrum", "method": {"name": "harmonic phonons by finite displacements in r²SCAN+rVV10", "program": "The DFT code for the forces and phonopy 4.13 for the interpolation, with our own scripts for the force constants and sums", "known_error": "In our tests of r²SCAN on insulators without moments, the highest optical frequency at Γ, without any longitudinal shift, was typically 1.3% from the measured one (91 crystals) and the entropy at 298 K 1.2% (62), with nine in ten within about 6 and 4%, but one soft polar mode was 30% too low."}, "notes": ["The force constants are from frozen waves at 6 distinct wavevectors, on a superlattice that is at least 16 Å across.", "The LO–TO splitting is from Born charges and ε∞ found by perturbation theory with r²SCAN.", "The optical frequencies at Γ are without the shift of the longitudinal modes.", "The sums over the modes are given whether or not the crystal survives to each temperature, and leave out anharmonicity and thermal expansion.", "An instability between the calculated wavevectors could be missed, as could a weak one to a uniform strain.", "The Debye temperature is that of a Debye spectrum with the same mean frequency, and can lie far from the usual one, which rests on the sound waves.", "The dispersion's lines are in the reciprocal axes of the conventional cell, and run from Γ up to the wave that doubles the primitive cell. A point with * is interpolated, which is least sure for the lowest branches, and can make a real mode imaginary. At ζ = 0 the longitudinal modes have their shift for that direction.", "The remaining notes are on the crystal's structure and ground state.", "The gap of a halide in r²SCAN+rVV10 is typically 25 to 35% too narrow, by our tests."], "structure": {"cell": {"a": 8.482, "c": 4.826}, "sites": [["Ba", "1a", 0, 0, 0], ["Ba", "2d", "1/3", "2/3", 0.5], ["Br", "3f", 0.4093, 0, 0], ["Br", "3g", 0.7435, 0, 0.5]], "relaxed_in": "r²SCAN+rVV10", "starting_structure": "a calculated one from the Materials Cloud three-dimensional crystals database, as copied in the data set Massive Atomic Diversity"}, "values": {"has_imaginary_modes": false, "highest_frequency_cm-1": 164, "optical_frequencies_at_gamma_cm-1": [43, 44, 63, 63, 69, 79, 79, 80, 80, 82, 89, 92, 92, 96, 96, 100, 100, 116, 126, 126, 132, 134, 134, 145], "highest_longitudinal_frequency_at_gamma_cm-1": 164, "frequencies_at_zone_boundary_cm-1": {"M": [35, 36, 38, 40, 46, 46, 59, 67, 68, 73, 76, 76, 80, 84, 88, 89, 103, 105, 107, 113, 122, 128, 131, 134, 135, 146, 160], "A": [35, 35, 46, 46, 60, 65, 65, 66, 66, 74, 78, 78, 84, 84, 86, 89, 90, 104, 106, 114, 122, 122, 123, 123, 136, 136, 153], "L": [35, 40, 42, 55, 57, 62, 62, 66, 66, 70, 73, 74, 76, 82, 84, 86, 95, 114, 118, 119, 120, 121, 123, 125, 131, 134, 150]}, "dispersion_cm-1": {"(ζ, 0, 0)": {"ζ = 0": [0, 0, 0, 43, 44, 63, 69, 70, 79, 79, 80, 80, 82, 89, 92, 95, 96, 100, 100, 106, 116, 126, 131, 132, 133, 145, 164], "ζ = 1/4*": [20, 20, 36, 42, 45, 54, 63, 67, 72, 74, 77, 78, 83, 86, 90, 95, 102, 103, 104, 107, 123, 125, 131, 131, 134, 145, 162], "ζ = 1/2": [35, 36, 38, 40, 46, 46, 59, 67, 68, 73, 76, 76, 80, 84, 88, 89, 103, 105, 107, 113, 122, 128, 131, 134, 135, 146, 160]}, "(ζ, ζ, 0)": {"ζ = 0": [0, 0, 0, 43, 44, 63, 69, 70, 79, 79, 80, 80, 82, 89, 92, 95, 96, 100, 100, 106, 116, 126, 131, 132, 133, 145, 164], "ζ = 1/3*": [28, 37, 37, 41, 41, 44, 62, 72, 72, 74, 74, 79, 80, 80, 83, 98, 98, 106, 106, 109, 121, 130, 131, 131, 143, 143, 159], "ζ = 1/2": [35, 36, 38, 40, 46, 46, 59, 67, 68, 73, 76, 76, 80, 84, 88, 89, 103, 105, 107, 113, 122, 128, 131, 134, 135, 146, 160]}, "(0, 0, ζ)": {"ζ = 0": [0, 0, 0, 43, 54, 63, 63, 69, 79, 79, 80, 80, 82, 92, 92, 96, 96, 100, 100, 114, 116, 126, 126, 133, 133, 145, 156], "ζ = 1/4": [30, 30, 51, 53, 56, 56, 62, 62, 71, 75, 76, 76, 84, 84, 86, 90, 90, 108, 111, 116, 116, 124, 124, 134, 134, 134, 155], "ζ = 1/2": [35, 35, 46, 46, 60, 65, 65, 66, 66, 74, 78, 78, 84, 84, 86, 89, 90, 104, 106, 114, 122, 122, 123, 123, 136, 136, 153]}}, "density_of_states": {"bin_width_cm-1": 10, "percent_of_modes": [0, 0, 1, 6, 7, 6, 11, 14, 10, 7, 6, 6, 10, 9, 3, 2, 0]}, "mean_frequency_cm-1": 88, "mean_frequency_by_element_cm-1": {"Ba": 80, "Br": 92}, "debye_temperature_of_the_mean_frequency_K": 169, "widest_gap_cm-1": 0, "zero_point_energy_meV_per_atom": 16.4, "vibrational_free_energy_meV_per_atom": {"50 K": 15, "100 K": 6, "200 K": -27, "298 K": -72, "600 K": -254, "1000 K": -556}, "vibrational_entropy_J_per_K_mol_atoms": {"50 K": 10.0, "100 K": 22.9, "200 K": 38.9, "298 K": 48.6, "600 K": 65.9, "1000 K": 78.6}, "isochoric_heat_capacity_J_per_K_mol_atoms": {"50 K": 15.1, "100 K": 21.6, "200 K": 24.0, "298 K": 24.5, "600 K": 24.8, "1000 K": 24.9}, "isochoric_specific_heat_at_298_K_J_per_g_K": 0.248, "mean_on_site_force_constant_N_per_m": {"Ba": 62, "Br": 45}, "rms_displacement_along_one_axis_at_298_K_Å": {"Ba": 0.129, "Br": 0.138}, "rms_displacement_along_one_axis_at_0_K_Å": {"Ba": 0.044, "Br": 0.052}, "rms_displacement_by_axis_at_298_K_Å": {"Ba": {"c": 0.132, "perpendicular to c": 0.128}, "Br": {"c": 0.139, "perpendicular to c": 0.137}}}, "measured": ["Measured on BaBr2 (Pnma): heat capacity 25.7 J/(K·mol of atoms) (298 K).", "Measured on BaBr2 (Pnma): heat capacity 77 J/(mol K) (298 K).", "Measured on BaBr2 (Pnma): standard entropy 146 J/(mol K) (298 K).", "Measured on BaBr2 (Pnma): standard entropy 148.5 J/(mol K) (298.15 K)."], "ground_state": {"method": "r²SCAN+rVV10", "program": "dft", "energy_above_hull_meV_per_atom": 0, "magnetic_order": "none"}, "notes_on_the_results": {"notes": ["The zone's boundary is listed only where a wave doubles the cell. The softest mode there has 86% of its kinetic energy on Ba and 14% on Br, and moves the atoms mostly along c. Ba moves furthest.", "The spectrum has no gap wider than 6 cm⁻¹."]}, "run_times": {"this_property": ["r²SCAN+rVV10 single point (9 atoms, 96 k-points): 19 s on 4 vCPUs (AMD EPYC).", "r²SCAN+rVV10 single point, 39 runs: from 8 s (9 atoms, 96 k-points) to 39 s (36 atoms, 24 k-points) on 16 vCPUs, summing to 11 min.", "r²SCAN DFPT permittivity and Born charges with their ground state (9 atoms, 45 k-points, further k-points of its own for the field's response): 28 s on 4 vCPUs (AMD EPYC).", "phonopy, phonon spectrum and thermal properties from given force constants (9 atoms): 2 s on 4 vCPUs (Intel Xeon).", "phonopy, phonon density of states from given force constants (9 atoms): 2 s on 4 vCPUs (Intel Xeon).", "phonopy, phonon dispersion from given force constants (9 atoms): 2 s on 4 vCPUs (Intel Xeon).", "Together these used 3.0 vCPU-hours."]}}